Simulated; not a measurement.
{"formula": "Li3YBr4Cl2", "space_group": "C2", "property": "effective masses", "method": {"name": "r²SCAN+rVV10 without spin–orbit coupling or phonons, as the bare bands' conductivity masses, averaged over each edge's carriers at 300 K", "program": "The DFT code and BoltzTraP2 26.3.1", "known_error": "In our tests against HSE06 with spin–orbit coupling, r²SCAN's mean masses were 8% off for the electrons of 12 semiconductors and 13% off for the holes of nine, which were mostly too light."}, "notes": ["A carrier's mass is the harmonic mean over directions.", "The distance to the next band is the least at one k-point, among the states within 0.1 eV of the edge.", "Coordinates of k are in the reciprocal axes of the conventional cell.", "The remaining notes are on the crystal's structure and ground state.", "The gap of a halide in r²SCAN+rVV10 is typically 25 to 35% too narrow, by our tests."], "structure": {"cell": {"a": 6.725, "b": 11.516, "c": 6.68, "beta": 110.87}, "sites": [["Li", "2a", 0, 0, 0], ["Li", "2a", 0, 0.3406, 0], ["Li", "2b", 0, 0.4875, 0.5], ["Y", "2a", 0, 0.6776, 0], ["Br", "4c", 0.247, 0.5018, 0.258], ["Br", "4c", 0.2466, 0.1669, 0.2492], ["Cl", "4c", 0.252, 0.8452, 0.2222]], "relaxed_in": "r²SCAN+rVV10", "starting_structure": "a calculated one, made by putting other elements into a structure from the Materials Project or the Crystallography Open Database and relaxing it with the learned potential PET-OMat"}, "values": {"electron_mass_mₑ": 1.7, "electron_masses_by_direction_mₑ": {"at 19° from a": 1.5, "along b": 1.8, "at 19° from the normal to the ab plane": 1.9}, "electron_density_of_states_mass_mₑ": 3.2, "effective_density_of_conduction_states_at_300_K_per_cm3": 1.4e+20, "conduction_bottom_at": "zone-boundary point k = (0.5, 0.5, −0.5)", "distance_to_the_next_conduction_band_eV": 0.05, "hole_mass_mₑ": 1.3, "hole_masses_by_direction_mₑ": {"at 2° from [101]": 0.53, "at 2° from [10−1]": 2.9, "along b": 11}, "hole_density_of_states_mass_mₑ": 2.2, "effective_density_of_valence_states_at_300_K_per_cm3": 8.2e+19, "valence_top_at": "zone-boundary point k = (0, 1, 0)", "distance_to_the_next_valence_band_eV": 0.24}, "ground_state": {"method": "r²SCAN+rVV10", "program": "dft", "energy_above_hull_meV_per_atom": 10, "magnetic_order": "none"}, "run_times": {"this_property": ["r²SCAN+rVV10 single point with band energies, 5 runs (10 atoms, 36 k-points): from 10 s (bands at 68 k-points) to 32 s (bands at 320 k-points) on 16 vCPUs (Intel Xeon), summing to 87 s.", "BoltzTraP2, band interpolation and Boltzmann transport (10 atoms, 7 bands, 578 irreducible k-points): 8 s on 4 vCPUs (AMD EPYC).", "Together these used 24 vCPU-minutes."]}}